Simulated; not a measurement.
{"formula": "RbSrZnBr5", "space_group": "C2/c", "property": "effective masses", "method": {"name": "r²SCAN+rVV10 without spin–orbit coupling or phonons, as the bare bands' conductivity masses, averaged over each edge's carriers at 300 K", "program": "The DFT code and BoltzTraP2 26.3.1", "known_error": "We have no test on bands as narrow as its holes', whose masses depend strongly on the functional, and whose real carriers often hop as small polarons, while in our tests the electrons' masses of 12 semiconductors were 8% off HSE06's."}, "notes": ["A carrier's mass is the harmonic mean over directions.", "The distance to the next band is the least at one k-point, among the states within 0.1 eV of the edge.", "A density-of-states mass gives the effective density of states at 300 K, and can lie under the conductivity mass where a band isn't parabolic.", "The remaining notes are on the crystal's structure and ground state.", "The gap of a halide in r²SCAN+rVV10 is typically 25 to 35% too narrow, by our tests."], "structure": {"cell": {"a": 9.535, "b": 12.847, "c": 10.301, "beta": 113.27}, "sites": [["Rb", "4e", 0, 0.3589, 0.25], ["Sr", "4a", 0, 0, 0], ["Zn", "4e", 0, 0.6848, 0.25], ["Br", "4e", 0, 0.1038, 0.25], ["Br", "8f", 0.1275, 0.2121, 0.6344], ["Br", "8f", 0.1712, 0.4235, 0.9406]], "relaxed_in": "r²SCAN+rVV10", "starting_structure": "a calculated one from the Alexandria database"}, "values": {"electron_mass_mₑ": 0.41, "electron_masses_by_direction_mₑ": {"along b": 0.39, "at 13° from the normal to the bc plane": 0.4, "at 13° from c": 0.45}, "electron_density_of_states_mass_mₑ": 0.4, "effective_density_of_conduction_states_at_300_K_per_cm3": 6.5e+18, "conduction_bottom_at": "Γ", "distance_to_the_next_conduction_band_eV": 0.8, "hole_mass_mₑ": 4.1, "hole_masses_by_direction_mₑ": {"at 2° from [101]": 2.7, "at 3° from [10−1]": 5.6, "along b": 5.7}, "hole_density_of_states_mass_mₑ": 3.3, "effective_density_of_valence_states_at_300_K_per_cm3": 1.5e+20, "valence_top_at": "Γ", "distance_to_the_next_valence_band_eV": 0.01}, "ground_state": {"method": "r²SCAN+rVV10", "program": "dft", "energy_above_hull_meV_per_atom": 53, "magnetic_order": "none"}, "run_times": {"this_property": ["r²SCAN+rVV10 single point with band energies, 6 runs (16 atoms, 3×3×3 k-mesh): from 15 s (bands at 33 k-points) to 44 s (bands at 320 k-points) on 16 vCPUs (Intel Xeon), summing to 2.6 min.", "BoltzTraP2, band interpolation and Boltzmann transport (16 atoms, 10 bands, 398 irreducible k-points): 10 s on 4 vCPUs (AMD EPYC).", "Together these used 42 vCPU-minutes."]}}